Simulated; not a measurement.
{"formula": "SrCrF4", "space_group": "I4/mcm", "property": "band gap and magnetic moments under pressure", "method": {"name": "r²SCAN+U (U = 1 eV on Cr), from cells of slightly less and more volume with the shape and atoms relaxed, at 0 K", "program": "dft", "known_error": "In our tests of r²SCAN on nine mostly stiff crystals without moments, the gap's dE/d ln V was on average 1.0 eV from the measured one and its dE/dP 7 meV per GPa, though a soft crystal's error per GPa can be many times that, and those tests say nothing of a magnet's slopes."}, "notes": ["The remaining notes are on the crystal's structure and ground state.", "In our tests on five chlorides and bromides, the gap in r²SCAN with a U was up to 1.5 eV too narrow. We have tested no fluoride, whose gap may be several eV too narrow.", "r²SCAN+U can choose the wrong magnetic order, or give one to a crystal that really has none.", "With a U, an order of the d orbitals can distort a crystal far more than it really does."], "caution": "Some of these results are doubtful; see the notes after them.", "values": {"gap_slope_with_pressure_meV_per_GPa": 10.1, "gap_slope_with_log_volume_eV": -0.72, "least_direct_gap_slope_with_log_volume_eV": 0.2, "log_moment_slope_with_log_volume": 0.03, "hydrostatic_bulk_modulus_GPa": 71.3}, "structure": {"cell": {"a": 5.688, "c": 10.878}, "sites": [["Sr", "4a", 0, 0, 0.25], ["Cr", "4d", 0, 0.5, 0.5], ["F", "16l", 0.176, 0.676, 0.126]], "relaxed_in": "r²SCAN+U (U = 1 eV on Cr)", "starting_structure": "a calculated one from the Materials Project"}, "ground_state": {"method": "r²SCAN+U", "program": "dft", "energy_above_hull_meV_per_atom": 0, "band_gap_eV": 3.21, "magnetic_order": "ferromagnetic", "kind_of_order_is_decided_in_this_method": false}, "notes_on_the_results": {"notes": ["With 2% less and more volume (steps of 0.02 in ln V), and the shape and atoms relaxed, in the same magnetic order, the pressure changes by +1.49 and −1.36 GPa, which is a bulk modulus of 71.3 GPa. Each 1% of volume changes a by 0.40% and c by 0.19%.", "The r²SCAN+U gap changes by +15 meV when squeezed and by −14 meV when stretched, so dE/d ln V is −0.72 eV and dE/dP is 10.1 meV per GPa.", "The least direct gap changes by −4 meV when squeezed and by +4 meV when stretched, so its dE/d ln V is 0.20 eV and its dE/dP is −2.8 meV per GPa.", "The integral of the spin density's size, which is 0.68 μB per atom, changes by −0.06% when squeezed and by +0.06% when stretched, so d ln m/d ln V is 0.03. The net moment doesn't change.", "A slope of under 1 eV in the volume is within the method's error, so even its sign is unsure.", "The remaining notes are on the crystal's structure and ground state.", "The crystal's relaxation moved far from the starting structure.", "Learned potentials relaxed some other structures of this formula and put them higher, and DFT didn't calculate them, so one may still be lower.", "The lowest calculated mixture of competing phases rests on the fitted energy of Cr, with which that metal's compounds are usually off by 0.1 eV for each of its atoms, and seldom by over 0.3. Alloys and other metal-rich compounds of Cr are left out in r²SCAN+U, and one of them might lower the mixture.", "The magnetic order is undecided, since the lowest states are too close to rank with confidence.", "The gap depends on the order: in r²SCAN+U and on the same k-points, another state, with opposed spins and no net moment, has a gap that is 0.18 eV wider."]}, "run_times": {"this_property": ["r²SCAN+U relaxation in a fixed cell, 5 runs (12 atoms, 245 k-points, spin-polarised): from 10 s (2 steps) to 25 s (3 steps) on 16 vCPUs (AMD EPYC), summing to 77 s.", "r²SCAN+U single point with band energies, 3 runs (12 atoms, 245 k-points, bands at 38 k-points, spin-polarised): 9 to 11 s each on 16 vCPUs (AMD EPYC), summing to 29 s.", "Together these used 28 vCPU-minutes."]}}